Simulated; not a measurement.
{"material": "amorphous MgAl₂O₄", "defect": "interstitial Na", "method": "These results are calculated by density functional theory, in the hybrid HSE06 unless a key names another functional. The film is modelled by 6 periodic cells, with no surface, which were chosen from 8 for a low energy and a wide gap. First the learned potential PET-MAD-S 1.6 quenched them from the melt at about 60 K/ps, with springs to keep hot anions from pairing. r²SCAN then aged each by keeping whichever of over 100 local disturbances lowered it, and r²SCAN+rVV10 relaxed it to zero stress. Plain r²SCAN then relaxed its atoms once more. Each site is a random hollow of a cell. The film only relaxes about the defect, and isn't melted or annealed with it, so an impurity that was there during growth may be bonded otherwise. The search can move the defect by a bond or more, and to another place at each charge. Our plane-wave PAW DFT code relaxed each charge at fixed volume and spin, first in r²SCAN (500 eV) from distorted starts and from the neighbouring charges' structures, and then in HSE06 (450 eV) from the best of those, at the k-point (¼, ¼, ¼), with Γ too for the band edges. Spin–orbit coupling and zero-point motion are left out. Charged cells have Kumagai and Oba's correction, and vertical levels that of Gake et al., both in our own code, with the film's dielectric constants from perturbation theory in r²SCAN, at Γ in one to three of its cells.", "known_error": "In our tests, mostly on vacancies, H and main-group guests in oxides and nitrides, a site's thermodynamic level in HSE06 moved by 0.05 eV in VASP at the same structures (root mean square), by 0.2 in a cell four times as large, and by 0.2 with 60% more starts, which moved a mean of six sites by 0.1. Most hardly moved, and a few by 1 eV or more. Those starts moved HSE06's vertical levels by 0.4 eV, and formation energies in both HSE06 and r²SCAN by 0.2, apart from two sites in Si₃N₄. Where we compared them, HSE06's gaps of such cells lay from about 1.5 eV under measured ones (SiO₂ and AlN) to about 1 over (Nb₂O₅), so whether a level near an edge is in a real film's gap isn't settled.", "check_against_measurements": "In HSE06, eleven vertical levels in amorphous oxides were 0.9 eV from measured absorption, photoemission and detrapping energies (root mean square), which misses our bar of 0.6, though an absorption also has the attraction that these leave out. The error in a change was 1.2 eV, against 2.1 for predicting none. HSE06's thermodynamic levels in two silicate glasses failed against redox potentials in melts: under 80% of pairs were in order, and changes were worse than predicting none. A melt compensates each charge and these cells don't, and the errors follow the defect's charge, by about 1 eV for each unit.", "definitions": "A level is the Fermi level at which two relaxed charges are equal in energy, whatever barrier lies between them. A vertical level keeps the atoms of its first charge, and has no attraction between electron and hole. Each method's edges are its own highest filled and lowest empty levels of the same cell with nothing added. They can be tail states, and they and the film's own traps can lie on the miscoordinated atoms that a fast quench leaves. U is the level at which a charge gains an electron less that at which it loses one. It is given only at sites where every carrier is on or beside the defect, and the spin on the Na changes in both steps with no bond between anions made or broken, so its mean needn't be the difference of the mean levels. A carrier counts as spread if under about half of it lies in a sphere of 15 atoms' volume. So small a cell can't hold a shallow, hydrogen-like state. A state with no unpaired electron is spin-restricted. Each method has its own state of each charge, which is the lowest that it found, except that one with a spread carrier has to be 0.7 eV lower to count, and one with a carrier trapped elsewhere 0.5 eV. Charges that weren't tried can be lower, as the film itself can trap further carriers. A bond is any contact within 0.45 Å of the covalent radii's sum that no third atom bridges at over 80°. Formation energies have the Fermi level at the method's own valence edge, and exchange atoms with bcc Na. They leave out what the glass itself gained, where undoing the defect shows a gain. If the Na held all the change, its formal valence would be the charge. An atom's spin or share is that in its Voronoi cell.", "charges_tried": ["+1", "0"], "site": "5 of 6", "place_angstrom": [8.48, 6.35, 1.43], "the_host_cells_atoms_by_number_of_bonds_in_r2scan": {"Al": {"4": 20, "5": 8, "6": 2}, "Mg": {"4": 2, "5": 10, "6": 3}, "O": {"2": 1, "3": 31, "4": 27, "5": 1}}, "structure_before_relaxing_made_from_the_r2scan_host": {"lattice_angstrom": [[10.273, 0.013, -0.194], [0.013, 10.474, -0.125], [-0.193, -0.126, 10.671]], "positions_angstrom": {"Al1": [0.0, 4.63, 5.77], "Al2": [-0.74, 8.29, 9.81], "Al3": [2.14, 2.19, 1.51], "Al4": [6.26, 0.18, 3.02], "Al5": [10.37, 5.87, 7.88], "Al6": [6.32, 7.61, 3.11], "Al7": [8.72, 0.2, 7.76], "Al8": [4.37, 4.16, 2.86], "Al9": [6.76, 8.3, 8.39], "Al10": [1.55, 3.83, 8.98], "Al11": [5.76, 2.62, 5.35], "Al12": [2.84, 1.79, 7.32], "Al13": [0.47, 4.34, 3.22], "Al14": [10.03, 9.59, 5.13], "Al15": [5.67, 7.75, 0.19], "Al16": [7.42, 4.69, 3.81], "Al17": [0.39, 2.0, 6.72], "Al18": [4.22, 7.07, 7.0], "Al19": [1.99, 5.23, 0.73], "Al20": [8.89, 7.08, 4.88], "Al21": [1.87, 9.85, 3.3], "Al22": [3.37, 7.09, 2.07], "Al23": [8.21, 9.26, 1.19], "Al24": [4.04, 2.25, 9.88], "Al25": [7.39, 5.6, 9.56], "Al26": [3.21, 9.49, 5.88], "Al27": [6.65, 3.67, 0.79], "Al28": [2.37, 7.4, 9.91], "Al29": [8.36, 1.2, 10.35], "Al30": [5.61, 0.79, 7.33], "Mg31": [6.28, 5.41, 6.61], "Mg32": [3.41, 10.07, 0.82], "Mg33": [1.05, 0.64, 9.88], "Mg34": [7.96, 3.09, 7.39], "Mg35": [3.9, 9.6, 8.66], "Mg36": [5.98, 0.21, 10.63], "Mg37": [9.9, 3.89, 0.16], "Mg38": [1.71, 7.2, 4.77], "Mg39": [6.58, 9.02, 5.76], "Mg40": [1.33, 8.95, 7.93], "Mg41": [2.93, 4.34, 5.94], "Mg42": [3.59, 1.8, 4.21], "Mg43": [4.37, 4.91, 9.1], "Mg44": [9.98, 1.05, 2.37], "Mg45": [0.39, 7.25, 2.09], "O46": [5.7, 1.5, 4.0], "O47": [10.15, 7.26, 3.76], "O48": [1.33, 4.84, 7.26], "O49": [9.46, 6.09, 6.3], "O50": [1.82, 7.02, 0.8], "O51": [4.99, 0.96, 9.04], "O52": [2.54, 5.44, 9.72], "O53": [7.84, 9.97, 10.31], "O54": [6.24, 9.16, 3.88], "O55": [4.87, 9.74, 6.64], "O56": [8.09, 7.31, 9.12], "O57": [8.47, 1.66, 8.68], "O58": [9.7, 8.46, 0.71], "O59": [0.56, 7.33, 8.94], "O60": [0.38, 5.21, 1.72], "O61": [7.21, 9.8, 7.57], "O62": [4.3, 3.75, 4.61], "O63": [-0.16, 4.63, 9.3], "O64": [9.19, 4.47, 3.9], "O65": [2.23, 8.13, 3.03], "O66": [3.18, 5.26, 2.06], "O67": [3.04, 1.4, 0.02], "O68": [9.75, 0.51, 6.35], "O69": [9.53, 3.25, 6.27], "O70": [-0.35, 9.75, 8.82], "O71": [7.2, 2.04, 0.5], "O72": [3.58, 2.65, 2.39], "O73": [1.2, 8.77, 5.97], "O74": [5.58, 8.85, 9.58], "O75": [4.86, 6.79, 2.92], "O76": [3.26, 3.12, 8.54], "O77": [2.59, 0.02, 7.49], "O78": [5.27, 10.39, 1.46], "O79": [1.7, 3.54, 0.2], "O80": [7.38, 6.5, 4.08], "O81": [0.81, 2.7, 2.74], "O82": [6.86, 1.73, 6.55], "O83": [6.26, 4.2, 2.49], "O84": [1.39, 5.01, 4.65], "O85": [1.92, 0.38, 2.01], "O86": [6.06, 7.38, 7.02], "O87": [0.24, 10.21, 3.8], "O88": [3.47, 7.71, 5.59], "O89": [10.11, 1.62, 0.37], "O90": [4.01, 7.94, 0.6], "O91": [4.95, 3.56, 10.54], "O92": [1.08, 2.06, 8.36], "O93": [7.18, 4.68, 8.12], "O94": [6.96, 7.98, 1.43], "O95": [2.16, 9.3, 9.86], "O96": [4.42, 1.91, 6.47], "O97": [6.82, 4.07, 5.32], "O98": [4.34, 5.33, 7.08], "O99": [3.04, -0.04, 4.55], "O100": [5.75, 6.18, 9.93], "O101": [3.27, 7.72, 8.31], "O102": [1.92, 2.39, 5.91], "O103": [8.03, 0.1, 2.45], "O104": [8.56, 8.67, 5.49], "O105": [8.01, 4.65, 0.22], "Na106": [8.48, 6.35, 1.43]}}, "gap_in_hse06_ev": 5.15, "gap_in_r2scan_ev": 4.05, "levels": [{"charges": "+1/0", "above_valence_edge_in_hse06_ev": 4.91, "below_conduction_edge_in_hse06_ev": 0.24, "above_valence_edge_in_r2scan_ev": 4.0, "notes_on_hse06": ["Here a carrier lies mainly on the film's atoms beyond the defect's first neighbours at charge 0, in a trap that the film has anyway or that the defect made."]}], "states_in_hse06": [{"charge": "+1", "unpaired_electrons": 0, "lowest_of_the_charges_tried_at_fermi_levels": "below 4.91 eV", "formation_energy_in_r2scan_ev": -2.88, "correction_included_in_hse06_ev": 0.35, "bonds_of_the_added_Na": "O at 2.24, O at 2.29, O at 2.37, O at 2.54, O at 2.61, O at 2.68, Al at 2.86 Å", "unpaired_electrons_tried_in_either_method": [0], "starts": {"HSE06": 1, "r²SCAN": 7}, "largest_force_ev_per_angstrom": 0.023, "relaxed_positions_of_atoms_that_moved_over_0.15_angstrom": {"Mg45": [0.59, 7.46, 2.12], "Na106": [8.55, 6.2, 1.76]}}, {"charge": "0", "unpaired_electrons": 1, "carriers": "some trapped elsewhere in the film", "lowest_of_the_charges_tried_at_fermi_levels": "above 4.91 eV", "formation_energy_in_r2scan_ev": 1.11, "bonds_of_the_added_Na": "O at 2.23, O at 2.29, O at 2.34, O at 2.51, O at 2.57, Al at 2.86 Å", "atoms_with_most_spin": [{"atom": "Al16", "spin": 0.3, "from_the_added_atom_angstrom": 2.9, "bonds": "O at 1.75, O at 1.84, O at 1.89, O at 1.95, Na at 2.86 Å"}, {"atom": "Mg44", "spin": 0.11, "from_the_added_atom_angstrom": 5.2, "bonds": "O at 2.01, O at 2.03, O at 2.14, O at 2.15 Å"}], "unpaired_electrons_tried_in_either_method": [1], "starts": {"HSE06": 2, "r²SCAN": 13}, "largest_force_ev_per_angstrom": 0.028, "relaxed_positions_of_atoms_that_moved_over_0.15_angstrom": {"Al16": [7.52, 4.47, 3.73], "Mg44": [9.79, 1.25, 2.48], "Mg45": [0.58, 7.46, 2.13], "O58": [9.61, 8.33, 0.74], "O64": [9.32, 4.66, 4.06], "O80": [7.43, 6.41, 3.94], "Na106": [8.52, 6.2, 1.7]}}]}